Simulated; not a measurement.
{"formula": "SrBi2Se4", "space_group": "R-3m", "property": "band gap", "method": {"name": "HSE06, without phonons or spin–orbit coupling, but for the values that name the coupling", "program": "dft", "known_error": "In our tests on 56 compounds of Tl, Pb or Bi, HSE06 without spin–orbit coupling missed the measured gap by 0.5 eV on average, and was usually too wide."}, "notes": ["The change that spin–orbit coupling makes to the gap is from HSE06 made self-consistent with it.", "The gap with the coupling is the one to compare with measurement.", "In our tests on 16 gaps under 4 eV, HSE06 with the coupling was 0.2 eV narrower than measured on average, and it can be 1 eV narrower in an ionic crystal.", "The remaining notes are on the crystal's structure and ground state.", "The ground state's two gaps alone don't show whether spin–orbit coupling has inverted the bands."], "caution": "Some of these results are doubtful; see the notes after them.", "values": {"band_gap_eV": 1.21, "gap_type": "direct", "valence_top_at": "Γ", "conduction_bottom_at": "Γ", "least_direct_gap_eV": 1.21, "band_gap_with_spin_orbit_eV": 0.52, "least_direct_gap_with_spin_orbit_eV": 0.52}, "structure": {"cell": {"a": 4.225, "c": 40.089}, "sites": [["Sr", "3a", 0, 0, 0], ["Bi", "6c", 0, 0, 0.4279], ["Se", "6c", 0, 0, 0.132], ["Se", "6c", 0, 0, 0.287]], "relaxed_in": "r²SCAN+rVV10", "starting_structure": "a calculated one, made by putting other elements into a structure from the Materials Project or the Crystallography Open Database and relaxing it with the learned potential PET-OMat"}, "ground_state": {"method": "r²SCAN+rVV10", "program": "dft", "energy_above_hull_meV_per_atom": 37, "band_gap_eV": 0.95, "band_gap_with_spin_orbit_eV": 0.33, "magnetic_order": "none"}, "notes_on_the_results": {"notes": ["In so narrow a gap the coupling may have inverted the bands, which this calculation doesn't check."]}, "run_times": {"this_property": ["HSE06 single point with band energies (7 atoms, 100 k-points, bands at 1 k-point): 37 s on 16 vCPUs (AMD EPYC).", "HSE06+SOC single point (7 atoms, 100 k-points): 2.3 min on 16 vCPUs (AMD EPYC).", "Together these used 46 vCPU-minutes."]}}